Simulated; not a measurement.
{"formula": "IrPdZn6", "space_group": "Pmm2", "property": "electric field gradients and quadrupole couplings", "method": {"name": "r²SCAN", "program": "our DFT code", "known_error": "These runs use's own PAW data, which differ from the ground state's."}, "notes": ["The gradients are for atoms at rest. Vzz is the tensor's principal value of largest size. A coupling is the size of eQVzz/h, for the isotope's tabulated quadrupole moment Q (Stone, IAEA, INDC(NDS)-0833, 2021). A site's number counts its element's sites in the structure's order.", "Spin–orbit coupling is left out, which can move the gradients at and beside Ir. In our tests it moved some heavy elements' by next to nothing, and Bi's in Bi₂Se₃ by over half.", "At Pd, Zn1, Zn2, Zn3 and Zn4, a coarser mesh of k-points may change the gradient by up to a quarter, or by 0.04 × 10²¹ V/m² where it is small."], "caution": "Some of these results are doubtful; see the notes after them.", "values": {"sites": {"Ir": {"Vzz_1e21_V_per_m2": -5.45, "asymmetry": 0.8, "Vzz_axis": "along c", "isotope": "191Ir", "quadrupole_coupling_size_MHz": 108, "highest_NQR_line_MHz": 59.2}, "Pd": {"Vzz_1e21_V_per_m2": 2.46, "asymmetry": 0.84, "isotope": "105Pd", "quadrupole_coupling_size_MHz": 39.2, "highest_NQR_line_MHz": 10.7}, "Zn1": {"Vzz_1e21_V_per_m2": -5.25, "asymmetry": 0.82, "isotope": "67Zn", "quadrupole_coupling_size_MHz": 15.5, "highest_NQR_line_MHz": 4.22}, "Zn2": {"Vzz_1e21_V_per_m2": -4.48, "asymmetry": 0.66, "isotope": "67Zn", "quadrupole_coupling_size_MHz": 13.2, "highest_NQR_line_MHz": 3.7}, "Zn3": {"Vzz_1e21_V_per_m2": -3.75, "asymmetry": 0.1, "isotope": "67Zn", "quadrupole_coupling_size_MHz": 11.1, "highest_NQR_line_MHz": 3.31}, "Zn4": {"Vzz_1e21_V_per_m2": 3.46, "asymmetry": 0.37, "isotope": "67Zn", "quadrupole_coupling_size_MHz": 10.2, "highest_NQR_line_MHz": 2.98}}}, "structure": {"cell": {"a": 4.301, "b": 5.289, "c": 4.842}, "sites": [["Ir", "1a", 0, 0, 0], ["Pd", "1d", 0.5, 0.5, 0.331], ["Zn", "1b", 0, 0.5, 0.0176], ["Zn", "1c", 0.5, 0, 0.3027], ["Zn", "2g", 0, 0.242, 0.5057], ["Zn", "2h", 0.5, 0.2528, 0.8243]], "relaxed_in": "r²SCAN", "starting_structure": "a calculated one from the Open Quantum Materials Database"}, "ground_state": {"method": "r²SCAN", "program": "our DFT code", "energy_above_hull_meV_per_atom": 14, "magnetic_order": "none"}, "notes_on_the_results": {"notes": ["By Löwdin's projections in our DFT code, Ir's d orbitals hold 8.64 electrons, and dxy + dx²−y² − (dxz + dyz)/2 − dz² is +0.01, with z along the axis of Vzz. These counts move charge from anions to cations, so they compare only between sites with like neighbours, and to about 0.03 electron. A positive imbalance makes Vzz more positive, but uneven p orbitals, which aren't counted, often outweigh it.", "The gradient at Pd is what is left of large parts that cancel. In our repeats of gradients over 0.3 × 10²¹ V/m² that passed our other checks, our DFT code's and VASP's sizes differed by over a quarter at 3 of 36 sites of Pd.", "The gradient at Ir is less sure than the known error says.", "Where the asymmetry is near 1, Vzz's sign and axis say little."]}, "run_times": {"this_property": ["Our DFT code, r²SCAN single point with electric field gradients (8 atoms, 3,432 k-points): 3.0 min on 4 vCPUs (Intel Xeon).", "Our DFT code, r²SCAN single point with electric field gradients on a coarser k-mesh as a check (8 atoms, 1,716 k-points): 34 s on 4 vCPUs (Intel Xeon).", "Our DFT code, r²SCAN single point (8 atoms, 784 k-points): 52 s on 4 vCPUs (AMD EPYC).", "Together these used 18 vCPU-minutes."]}}